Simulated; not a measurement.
{"formula": "CuSe2O5", "space_group": "C2/c", "property": "altermagnetism and spin splitting", "method": {"name": "r²SCAN+rVV10", "program": "dft", "known_error": "Its classing of a given order agreed with a second analysis for all 137 antiferromagnets in our tests, so it is as sure as the calculated order and structure."}, "notes": ["In the calculated order, spins are opposed in all of the Cu–Cu pairs at 3.88 Å and in none at 4.92 Å. The real crystal's pattern can be another.", "The remaining notes are on the crystal's structure and ground state.", "Without a U, the gap in r²SCAN+rVV10 of a compound with moments on an open d shell can be several times too narrow.", "r²SCAN+rVV10 can choose the wrong magnetic order, or give one to a crystal that really has none."], "values": {"is_altermagnet": false, "largest_spin_moment_within_a_sphere_μB": 0.64, "best_other_order_less_best_altermagnet_meV_per_magnetic_atom": -2.0}, "measured": ["Measured: ordered moment 0.52 μB (for Cu, at 6 K, by neutron diffraction, on a single crystal)."], "structure": {"cell": {"a": 12.25, "b": 4.916, "c": 7.764, "beta": 112.13}, "sites": [["Cu", "4a", 0, 0, 0], ["Se", "8f", 0.1417, 0.4394, 0.3323], ["O", "4e", 0, 0.6198, 0.25], ["O", "8f", 0.1261, 0.2307, 0.1549], ["O", "8f", 0.1268, 0.2298, 0.4937]], "relaxed_in": "r²SCAN+rVV10", "starting_structure": "a measured one from the Crystallography Open Database"}, "ground_state": {"method": "r²SCAN+rVV10", "program": "dft", "energy_above_hull_meV_per_atom": 0, "magnetic_order": "antiferromagnetic"}, "notes_on_the_results": {"notes": ["It isn't an altermagnet, since a translation takes one spin's atoms to the other's, which makes the two spins' bands the same at every k-point. Of the orders that were searched, the best altermagnet lies 2 meV per Cu higher. That compares the best order of each sort on the structure and k-points of the search's rougher runs, and so leaves out what each gains by relaxing."]}}